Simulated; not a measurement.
{"formula": "Ca3CoScO6", "space_group": "R-3c", "property": "band gap", "method": {"name": "HSE06, without phonons or spin–orbit coupling, but for the values that name the coupling", "program": "dft", "known_error": "In our tests on eight compounds of Cr, Fe, Co or Ni without moments, HSE06's gap was always wider than the measured one, by 0.5 to 2.3 eV, about as much as it lay above plain r²SCAN's."}, "notes": ["If this gap lies between the filled and the empty d levels of Co, HSE06 may overstate it, since in pyrite it sets such levels over 1 eV farther apart than GW does (Zhang and Jiang, 2021, Front. Chem. 9, 747972).", "HSE06's band edges were sought on its k-mesh, at points where the ground state's bands lie at or near their edges, and where its own levels pointed to a narrower gap. So a place that symmetry doesn't fix is usually taken from those bands, and is only rough.", "Coordinates of k are in the reciprocal axes of the conventional cell."], "values": {"band_gap_eV": 4.62, "gap_type": "indirect, but nearly direct", "valence_top_at": "Γ", "conduction_bottom_at": "near k = (0.4, 0, 0.57)", "least_direct_gap_eV": 4.64, "least_direct_gap_at": "Γ", "band_gap_with_spin_orbit_eV": 4.62}, "structure": {"cell": {"a": 9.146, "c": 10.512}, "sites": [["Ca", "18e", 0.3682, 0, 0.25], ["Co", "6b", 0, 0, 0], ["Sc", "6a", 0, 0, 0.25], ["O", "36f", 0.0232, 0.178, 0.3881]], "relaxed_in": "r²SCAN+U (U = 2.3 eV on Co)", "starting_structure": "a calculated one from the Materials Project"}, "ground_state": {"method": "r²SCAN+U", "program": "dft", "energy_above_hull_meV_per_atom": 0, "band_gap_eV": 3.24, "magnetic_order": "none"}, "notes_on_the_results": {"notes": ["Spin–orbit coupling doesn't change the gap in r²SCAN on this structure, and so is taken not to change HSE06's."]}, "run_times": {"this_property": ["HSE06 single point with band energies (22 atoms, 3×3×3 k-mesh, bands at 2 k-points): 65 s on 16 vCPUs (Intel Xeon).", "r²SCAN single point, 2 runs (22 atoms): 6 s (54 k-points) and 10 s (175 k-points) on 4 vCPUs (AMD EPYC).", "r²SCAN single point with band energies (22 atoms, 54 k-points, bands at 36 k-points): 6 s on 16 vCPUs (AMD EPYC).", "r²SCAN single point with band energies, 2 runs (22 atoms, 54 k-points): 9 s (bands at 12 k-points) and 10 s (bands at 10 k-points) on 4 vCPUs (AMD EPYC).", "r²SCAN+SOC single point with band energies (22 atoms, 54 k-points, with a search for the band edges): 3.6 min on 16 vCPUs (AMD EPYC).", "Together these used 79 vCPU-minutes.", "Of these, the runs added for a hybrid functional used 17 vCPU-minutes.", "Of these, the runs added for a study of the band edges with spin–orbit coupling used 62 vCPU-minutes."]}}